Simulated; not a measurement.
{"film": "amorphous In–Zn oxide (In:Zn = 1:2)", "defect": "two added H, from a split H₂", "method": "Plane-wave PAW DFT in VASP 6.6.1, with the potentials In_d, Ga_d_GW, Zn, O and H, at 450 eV, in a periodic amorphous cell of about 72 metal atoms, made self-consistent at the one k-point (¼, ¼, ¼). Each run begins with a rough one in PBEsol, which in a charged cell gives a BRMIX warning, as it starts from neutral atoms. Every run is a single point at a structure that r²SCAN relaxed in our DFT code, in a cell that a learned potential had quenched. A defect's structure is a minimum from a search about one site. It needn't be the lowest there, nor its charge the stable one. The cell has one defect for about 100 O, and a uniform background cancels any charge. Its O are matched to the perfect film's by the least movement, which also names any vacant site, and a distance from the defect is from the nearest of that site and its H. r²SCAN and LAK are meta-GGAs, and HSE06 is a screened hybrid. A shift is a core electron's binding energy, as XPS sees it, less its element's mean in the perfect cell. An initial-state shift has no hole, and is that of the depth of r²SCAN's 1s level, for the metals too. A shift with the hole comes from the cost in total energy of taking an electron from one atom's O 1s, In 3d, Ga 2p or Zn 2p shell and out of the cell, while the valence electrons relax, without spin, and the atoms and the other core electrons are held. That cost less the 1s level's depth is set against its mean over eight O, or two atoms of that metal, drawn at random from the perfect cell, and the difference is added to the initial-state shift. A defect's cell is aligned with the perfect one on the levels of the half of the atoms that lie furthest from the defect. The atoms described are any hydroxyl's O, the nearest metal to any H on metal and, where electrons are trapped, the nearby metal or pair of metals whose spheres gain most s electrons in r²SCAN. Beside an H, those must also match the metals that hold the electrons in our DFT code. If that leaves no O or no metal, the most changed one is added, which is that within 4 Å whose 1s level the defect moves most, up or down. In, Ga and Zn count as bonded to O within 2.65, 2.35 and 2.5 Å, and to H within 2.45, 2.2 and 2.25, and H to O within 1.3.", "film's_making": "The film is modelled by 7 cubic, periodic and stoichiometric cells of 156 atoms, with no surface and no hydrogen of their own. A learned potential cooled each from a melt, at 10 K/ps from 1,900 to 700 K, at no pressure. 1 more of this film's cells was dropped for beginning to crystallise. r²SCAN relaxed the cells to zero pressure, though a cube keeps a shear stress of about 1 GPa, and aged them: it put a vacancy (neutral, and +2) or a proton at each O, or a hydride beside each metal atom, relaxed, undid that and relaxed again, and kept any form that was over 0.04 eV lower with no O–O or metal–metal bond. A wider search can still find lower ones. A sputtered or ALD film isn't made so, and its structure may differ.", "known_errors": "An initial-state shift can have the wrong sign beside a defect: in our first 450 or so defects, r²SCAN's hole added 0.4 to 1.0 eV at a hydroxyl, and took 0.3 to 1.0 eV from a metal with trapped electrons, 0.2 ± 0.1 from a hydride's metal and 0.1 ± 0.2 from an O beside a vacancy. Beside a charged defect that was alone, with no free carriers, the shifts would be roughly 0.2 eV higher for each positive charge and lower for each negative one, which can be 100% of them, and that isn't added. The few drawn atoms leave the zero of the shifts with a hole unsure by about 0.04 eV, or 8% of a shift of 0.5 eV. In five defects' cells, a cutoff of 600 eV or four k-points moved r²SCAN's shifts by at most 0.01 eV, or 2% of their mean size. Between gases, such shifts were within about 5% of those of PySCF with all electrons, though each metal had only two or three gases. No larger cell was tried, and no second code has repeated a film.", "lab_check": "Against hydroxyls' measured O 1s shifts in eight crystalline hydroxides and oxyhydroxides, r²SCAN's were 14% (0.16 eV) off on average, mostly too small, which passes our bar of 25%. LAK's and HSE06's were 12% off. In amorphous InGaZnO₄, ZnGa₂O₄ and ZnAl₂O₄, seven separations of O 1s from a metal's line, less the same in that metal's own oxide, were 92% (0.23 eV) off in r²SCAN, which misses that bar, though the sources themselves scatter by 0.1 to 0.3 eV. The shifts of metal–metal bonds in GaSe and InSe had the right sign and were 33% too small, but are too few for a test. No shift at a vacancy or a hydride was checked.", "series": "XPS shifts: split H₂ molecules in amorphous In–Zn oxide (In:Zn = 1:2)", "cell": {"name": "cell 3, site 130", "atoms_with_no_defect": "In24 Zn48 O84", "side_Å": 12.44, "film's_density_g/cm³": 6.17}, "charge": "0", "hydrogen_is": "one H on metal and a hydroxyl", "atoms_within_4_Å_of_the_defect_or_described_below,_by_their_numbers_in_this_cell,_xyz_in_Å": "H 156: 0.00 0.00 0.00; H 157: 0.75 0.49 -1.26; O 131: -0.50 -0.49 0.71; Zn 64: -0.63 0.27 -2.06; Zn 39: 2.38 -0.96 -0.35; Zn 35: 0.60 -0.24 2.32; Zn 63: -2.25 0.43 0.95; O 143: -2.03 1.24 -0.92; In 7: -0.96 -2.43 -0.20; O 84: 2.29 0.17 1.30; O 153: 1.02 -2.28 -1.08; O 155: 3.55 0.06 -1.58; O 77: -1.33 -1.64 -2.17; O 80: 1.88 2.42 -3.30; O 98: -0.76 0.95 -3.87; O 130: 0.47 2.94 0.71; Zn 32: 3.41 1.85 -2.28; In 3: 2.55 2.33 1.03; O 110: -2.02 2.33 1.62; Zn 71: 0.64 3.70 -2.70; Zn 56: 1.01 1.40 -4.68; In 8: -1.55 3.26 -0.31; O 127: -0.71 -3.14 1.89; Zn 70: 3.60 -1.15 -3.12; Zn 48: 0.15 -2.88 -2.86; O 74: -2.79 -0.77 2.42; O 138: -0.32 0.77 3.70; In 2: -0.27 2.69 2.73; O 151: 1.34 -1.86 3.10; O 87: 3.50 3.17 -0.77", "atoms": [{"line": "O 1s of atom 131", "is": "a hydroxyl's O", "neighbours_(and_how_many_O_each_metal_has)": "Zn at 1.96 Å (4 O), Zn at 2.00 Å (5 O), In at 2.20 Å (6 O); H at 0.993 Å", "from_the_defect_Å": 0.99, "in_the_perfect_film": "Zn at 1.95 Å (5 O), Zn at 1.95 Å (4 O), In at 2.11 Å (6 O), Zn at 2.27 Å (4 O)", "moved_from_there_Å": 0.41, "initial-state_shift_in_r²SCAN_eV": 0.91, "of_which_the_change_from_the_perfect_film_eV": 1.13, "shift_with_the_hole_eV": {"r²SCAN": 1.56, "LAK": 1.68, "HSE06": 1.56}}, {"line": "Zn 2p of atom 64", "is": "the nearest metal to an H on metal", "neighbours": "O at 1.94, 2.04 and 2.05 Å; H at 1.61 Å; nearest metal Zn at 3.05 Å", "from_the_defect_Å": 1.61, "in_the_perfect_film": "O at 1.94, 1.97, 1.97 and 2.27 Å; nearest metal In at 3.02 Å", "moved_from_there_Å": 0.37, "initial-state_shift_in_r²SCAN_eV": 0.09, "of_which_the_change_from_the_perfect_film_eV": -0.14, "shift_with_the_hole_eV": {"r²SCAN": -0.18, "LAK": -0.24, "HSE06": -0.21}}], "other_atoms_within_4_Å": {"columns": "the atom (and its neighbours), its distance from the defect in Å, its initial-state shift in r²SCAN, and the change in that from the perfect film, in eV", "rows": ["Zn 39 (4 O) 2.36 -0.11 0.04", "Zn 35 (4 O) 2.41 0.10 0.09", "Zn 63 (5 O) 2.48 0.07 0.05", "O 143 (In2Zn2) 2.55 -0.18 -0.02", "In 7 (6 O) 2.62 -0.13 0.17", "O 84 (InZn3) 2.64 0.10 0.07", "O 153 (In2Zn2) 2.72 -0.38 -0.03", "O 155 (Zn4) 2.85 -0.10 -0.03", "O 77 (InZn3) 3.03 -0.17 -0.04", "O 80 (Zn4) 3.03 -0.16 -0.02", "O 98 (InZn3) 3.05 -0.09 -0.14", "O 130 (In3Zn) 3.06 0.02 0.03", "Zn 32 (4 O) 3.16 -0.32 0.00", "In 3 (6 O) 3.44 0.33 0.07", "O 110 (In2Zn2) 3.48 -0.01 0.01", "Zn 71 (4 O) 3.53 -0.09 -0.01", "Zn 56 (4 O) 3.55 0.01 -0.07", "In 8 (6 O) 3.63 0.01 0.05", "O 127 (In2Zn3) 3.73 -0.03 0.05", "Zn 70 (4 O) 3.77 -0.12 -0.07", "Zn 48 (4 O) 3.78 0.21 0.08", "O 74 (InZn2) 3.78 -0.29 0.02", "O 138 (In2Zn2) 3.79 0.17 0.08", "In 2 (5 O) 3.84 0.18 0.05", "O 151 (Zn4) 3.85 -0.17 0.03", "O 87 (InZn3) 3.88 0.28 0.00"]}, "initial-state_shifts_in_r²SCAN_of_the_cell's_83_O_other_than_a_hydroxyl's": {"mean_change_from_the_perfect_film_of_the_14_within_4_Å_eV": 0.0, "greatest_eV": {"here": 0.65, "at_the_same_sites_in_the_perfect_film": 0.63}, "number_over_+0.8_eV": {"here": 0, "at_the_same_sites_in_the_perfect_film": 0}}, "mean_seconds_for_one_hole_on_16_vCPUs,_with_the_last_two_starting_from_r²SCAN's_orbitals": {"the start in PBEsol": 173, "r²SCAN": 320, "LAK": 314, "HSE06": 1926}, "run_times": ["r²SCAN ground state, with core levels and field gradients, in VASP, 2 runs (156 to 158 atoms): 632 to 665 s each on 16 vCPUs (AMD EPYC, Intel Xeon).", "single points with a core hole in r²SCAN, then LAK, then HSE06, in VASP, 2 runs (158 atoms): 2,239 to 3,230 s each on 16 vCPUs (AMD EPYC).", "LAK ground state, with core levels and field gradients, in VASP (158 atoms): 842 s on 16 vCPUs (AMD EPYC).", "HSE06 ground state, with core levels and field gradients, in VASP (158 atoms): 2,892 s on 16 vCPUs (Intel Xeon)."]}